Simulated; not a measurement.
{"formula": "CsIF4", "space_group": "I4/mcm", "property": "effective masses", "method": {"name": "r²SCAN without spin–orbit coupling or phonons, as the bare bands' conductivity masses, averaged over each edge's carriers at 300 K", "program": "The DFT code and BoltzTraP2 26.3.1", "known_error": "We have no test on bands as narrow as its holes', whose masses depend strongly on the functional, and whose real carriers often hop as small polarons, while in our tests the electrons' masses of 12 semiconductors were 8% off HSE06's."}, "notes": ["A carrier's mass is the harmonic mean over directions.", "The distance to the next band is the least at one k-point, among the states within 0.1 eV of the edge.", "A density-of-states mass gives the effective density of states at 300 K, and can lie under the conductivity mass where a band isn't parabolic.", "Spin–orbit coupling on its heavy atoms can change the masses markedly.", "Spin–orbit coupling splits a degenerate valence top, and can make the holes' density-of-states mass lighter.", "Values are capped at 50 mₑ. A heavier mass is only rough, and the interpolation's noise can make it far too light.", "Coordinates of k are in the reciprocal axes of the conventional cell.", "The remaining notes are on the crystal's structure and ground state.", "The gap of a halide in r²SCAN is typically 25 to 35% too narrow, by our tests."], "values": {"electron_mass_mₑ": 1.1, "electron_masses_by_direction_mₑ": {"in the ab plane": 1.1, "along c": 1.2}, "electron_density_of_states_mass_mₑ": 1.1, "effective_density_of_conduction_states_at_300_K_per_cm3": 2.8e+19, "conduction_bottom_at": "zone-boundary point k = (0, 0, 1)", "distance_to_the_next_conduction_band_eV": 0.46, "hole_mass_mₑ": 47, "hole_masses_by_direction_mₑ": {"in the ab plane": "over 50", "along c": 28}, "hole_density_of_states_mass_mₑ": 26, "effective_density_of_valence_states_at_300_K_per_cm3": 3.3e+21, "valence_top_at": "Γ", "distance_to_the_next_valence_band_eV": 0.0}, "structure": {"cell": {"a": 6.83, "c": 12.318}, "sites": [["Cs", "4a", 0, 0, 0.25], ["I", "4d", 0, 0.5, 0], ["F", "16l", 0.1487, 0.6487, 0.1175]], "relaxed_in": "r²SCAN", "starting_structure": "a calculated one, made by putting other elements into a structure from the Materials Project or the Crystallography Open Database and relaxing it with the learned potential PET-OMat"}, "ground_state": {"method": "r²SCAN", "program": "dft", "energy_above_hull_meV_per_atom": 0, "magnetic_order": "none"}, "notes_on_the_results": {"notes": ["Holes, whose edge lies at Γ: 72 mₑ in the ab plane and 28.0 along c, with a harmonic mean of 47.2. Their density-of-states mass, with all bands and valleys, is 26.0 mₑ. Two bands meet at the edge, to within 5 meV."]}, "run_times": {"this_property": ["r²SCAN single point with band energies, 2 runs (12 atoms, 32 k-points): 11 s (bands at 45 k-points) and 13 s (bands at 27 k-points) on 4 vCPUs (Intel Xeon).", "r²SCAN single point with band energies, 3 runs (12 atoms, 32 k-points): from 10 s (bands at 103 k-points) to 60 s (bands at 320 k-points) on 16 vCPUs (Intel Xeon), summing to 85 s.", "BoltzTraP2, band interpolation and Boltzmann transport (12 atoms, 4 bands, 135 irreducible k-points): 4 s on 4 vCPUs (Intel Xeon).", "Together these used 25 vCPU-minutes."]}}